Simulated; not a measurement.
{"formula": "Ti2W", "space_group": "P2_1/m", "property": "relaxed structure and formation energy", "method": {"name": "r²SCAN", "program": "dft", "known_error": "On alloys and other crystals with few anions or none in our tests, it missed measured formation enthalpies by 0.05 eV per atom and volumes by 1.5% on average. Its competing phases and elements may have used any of our builds. Put on one zero, their energies agreed within 0.13 meV per atom in nine of ten, but about one magnetic run in fifty ended in another state."}, "notes": ["A learned potential took the relaxation's first steps, and DFT finished it. No distortion of lower symmetry was looked for, except any that an order of spins or orbitals brings, so the crystal may be unstable against one.", "The values with spin–orbit coupling rest on a further run, with no atom moved and the spins started along c. All the others leave it out.", "The hull is built from a list of measured and predicted phases of these elements, in the same method. Most of those were relaxed by a learned potential and then loosely by DFT, which in a few left the potential's cell as it was.", "In our tests the cohesive energies of 22 transition metals missed by 0.4 eV per atom on average, and a compound carries its elements' errors in proportion.", "The states at the Fermi level are averaged over about 0.1 eV.", "A label such as Ti1 counts that element's sites, in the structure's order.", "The formation energy is relative to ω-Ti (lower in r²SCAN than its usual form) and bcc W.", "r²SCAN can give a metal moments that are too large, or that the real one lacks, and can choose the wrong order."], "caution": "Some of these results are doubtful; see the notes after them.", "structure": {"cell": {"a": 8.394, "b": 4.495, "c": 11.184, "beta": 110.16}, "sites": [["Ti", "2e", 0.0631, 0.25, 0.3412], ["Ti", "2e", 0.0899, 0.25, 0.5965], ["Ti", "2e", 0.0949, 0.25, 0.8497], ["Ti", "2e", 0.0998, 0.25, 0.1139], ["Ti", "2e", 0.4055, 0.25, 0.516], ["Ti", "2e", 0.4302, 0.25, 0.0302], ["Ti", "2e", 0.7424, 0.25, 0.6856], ["Ti", "2e", 0.7518, 0.25, 0.9475], ["W", "2e", 0.4252, 0.25, 0.2757], ["W", "2e", 0.4229, 0.25, 0.7728], ["W", "2e", 0.7441, 0.25, 0.1934], ["W", "2e", 0.7459, 0.25, 0.4354]], "relaxed_in": "r²SCAN", "before_relaxation": {"source": "a calculated one from the Open Quantum Materials Database", "space_group": "P2_1/m", "cell": {"a": 8.371, "b": 4.508, "c": 11.129, "beta": 109.77}, "sites": [["Ti", "2e", 0.0656, 0.25, 0.3421], ["Ti", "2e", 0.0889, 0.25, 0.5976], ["Ti", "2e", 0.0928, 0.25, 0.8523], ["Ti", "2e", 0.1001, 0.25, 0.1128], ["Ti", "2e", 0.4063, 0.25, 0.5172], ["Ti", "2e", 0.4263, 0.25, 0.028], ["Ti", "2e", 0.7446, 0.25, 0.6871], ["Ti", "2e", 0.7495, 0.25, 0.9475], ["W", "2e", 0.4209, 0.25, 0.2745], ["W", "2e", 0.4217, 0.25, 0.7732], ["W", "2e", 0.7458, 0.25, 0.1915], ["W", "2e", 0.7471, 0.25, 0.435]]}}, "values": {"formation_energy_eV_per_atom": 0.041, "energy_above_hull_meV_per_atom": 77, "cohesive_energy_eV_per_atom": 5.74, "band_gap_eV": 0.0, "states_at_fermi_level_per_eV_per_atom": 1.19, "unenhanced_sommerfeld_coefficient_mJ_per_K2_per_mol_of_atoms": 2.81, "density_g_per_cm3": 9.38, "volume_Å3_per_atom": 16.5, "magnetic_order": "ferromagnetic", "kind_of_order_is_decided_in_this_method": false, "net_moment_μB_per_formula_unit": 0.48, "formation_energy_with_spin_orbit_eV_per_atom": 0.05, "band_gap_with_spin_orbit_eV": 0.0, "states_at_fermi_level_with_spin_orbit_per_eV_per_atom": 1.21, "dimensions_of_bonding": 3, "is_polar": false, "nearest_neighbours_Å": {"Ti–W": 2.62, "Ti–Ti": 2.66, "W–W": 2.67}, "neighbours": {"Ti1": "5 W (1 at 2.62 and 4 at 3.18 to 3.36 Å) and 9 Ti at 2.66 to 3.07 Å", "Ti2": "6 W (4 at 2.72 to 2.83 and 2 at 3.20 Å) and 8 Ti at 2.79 to 3.39 Å", "Ti3": "3 W (2 at 2.75 and 1 at 3.15 Å) and 11 Ti at 2.82 to 3.41 Å", "Ti4": "12 Ti at 2.66 to 3.38 Å and 2 W at 2.71 and 3.40 Å", "Ti5": "7 W (4 at 2.73 to 2.83 and 3 at 3.20 to 3.28 Å) and 7 Ti at 2.81 to 3.12 Å", "Ti6": "7 W at 2.64 to 3.30 Å and 7 Ti at 2.72 to 3.22 Å", "Ti7": "4 W (2 at 2.76, 1 at 2.81 and 1 at 3.15 Å) and 10 Ti at 2.81 to 3.39 Å", "Ti8": "10 Ti at 2.77 to 3.41 Å and 4 W (1 at 2.77, 1 at 2.78 and 2 at 3.31 Å)", "W1 and W3": "4 W (3 at 2.67 to 2.74 and 1 at 3.12 Å) and 10 Ti (5 at 2.62 to 2.77 and 5 at 3.20 to 3.40 Å)", "W2": "6 W (2 at 2.73, 2 at 2.74 and 2 at 3.20 Å) and 8 Ti at 2.78 to 3.15 Å", "W4": "4 W (1 at 2.67, 1 at 2.70 and 2 at 3.20 Å) and 10 Ti (6 at 2.72 to 2.83 and 4 at 3.18 to 3.33 Å)"}, "lowest_mixture_of_other_formulas": [{"formula": "Ti", "share_of_atoms": 0.583}, {"formula": "TiW4", "space_group": "R-3m", "share_of_atoms": 0.417, "formation_energy_eV_per_atom": -0.085, "structure_is_from": "our own calculations"}], "energy_above_that_mixture_meV_per_atom": 77}, "notes_on_the_results": {"notes": ["Another state ties with parallel spins, which are shown by convention.", "Another structure of this formula, one from Alexandria in space group P-3m1, lies 31 meV per atom below the crystal. That structure has a formation energy of 0.010 eV per atom and 16.3 Å³ per atom, and is listed with 3 atoms in its primitive cell. On its own mesh of k-points, that structure's gap is zero in r²SCAN.", "The magnetic order is undecided, since the lowest states are too close to rank with confidence."]}, "run_times": {"relaxation_and_ground_state": ["The learned potential PET-MAD, first guess at the structure, which DFT may not use (24 atoms): 8 s on 4 vCPUs (AMD EPYC).", "r²SCAN single point (24 atoms, 30 k-points, spin-polarised): 60 s on 16 vCPUs (Intel Xeon).", "r²SCAN relaxation, 2 runs (spin-polarised): 2.1 min (24 atoms, 120 k-points, 7 steps) and 3.3 min (48 atoms, 60 k-points, 8 steps) on 16 vCPUs (Intel Xeon).", "r²SCAN single point, 59 runs: from 8 s (24 atoms, 96 k-points, light settings) to 4.9 min (48 atoms, 144 k-points, spin-polarised) on 16 vCPUs, summing to 75 min.", "r²SCAN single point with band energies (24 atoms, 288 k-points, bands at 191 k-points, spin-polarised): 3.3 min on 16 vCPUs (Intel Xeon).", "r²SCAN single point with density of states (24 atoms, 48 k-points, 384-point k-mesh for the density of states, spin-polarised): 1.7 min on 16 vCPUs (Intel Xeon).", "r²SCAN+SOC single point with density of states (24 atoms, 48 k-points, 384-point k-mesh for the density of states): 6.8 min on 16 vCPUs (Intel Xeon).", "Together these used 25 vCPU-hours."]}}